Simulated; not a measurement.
{"material": "amorphous SiO₂/largely crystalline HfO₂ with an oxide layer of 75% Ba and 25% Cs", "family": "dipole layers between amorphous silica and largely crystalline hafnia", "design": {"dopant": "Ba", "codopant": "Cs", "share": 25}, "added_cations_1e14_per_cm2": {"Ba": 5.44, "Cs": 1.81}, "method": "Learned potentials made this structure. NEP89 quenched the two films, and PET-MAD relaxed them, and then, with every mass set to 25 u, melted the middle of the stack at 5000 K, held it at 3200 K for 4.5 ps, cooled it to 1400 K in 9 ps and then to 100 K, and relaxed it. r²SCAN at 500 eV (PAW, Γ point, dipole correction) then relaxed it for up to 12 steps, towards 0.12 eV/Å. Atoms tagged 0 stayed where the potentials put them, and those tagged 2 moved as one body. The undoped stacks' and crystalline oxides' values were calculated beforehand in the DFT code, with the same PAW files. A threshold shift is the vacuum step of a blank, which is the same stack with a layer of HfO₂, less this stack's.", "check_against_measurements": "This method missed its check: for six elements, differences between mean shifts were 0.32 V off, where 0.25 was allowed and predicting no change gives 0.44. That supports a large change's direction, and not its size. The other quantities are unchecked. No measured shift was compared for Ba. No measured shift was compared for Cs.", "limits": "There is no silicon channel, gate metal or fixed charge, and the layer was put at the interface by hand. The potentials have no explicit long-range electrostatics. PET-MAD's energies favour large dipoles more than r²SCAN's do, so it probably exaggerates differences between layers. The slab's free faces can set its gap. The melt's height is fixed by an assumed volume for each oxide, which the added thickness mostly repeats.", "note": "This is one small glass. Its step scatters from glass to glass by 0.6 to 1.2 V, depending on the layer, so only the mean of many is a prediction. A state's shares are as the DFT code divides it among the atoms, and another division would give other shares.", "zero_of_the_shifts": "The blank only adds HfO₂ to HfO₂, which should shift nothing, yet its vacuum step lies 0.26 ± 0.05 V from that of the stack with no layer, for an unknown cause. So the zero of these shifts is unsure by about that much, and those from the blank were mostly more negative than the measured ones.", "threshold_shift_of_all_cells_V": {"mean": -1.542, "standard_error": 0.089, "cells": 127, "mean_from_the_stack_with_no_layer": -1.273}, "r2SCAN": {"vacuum_step_hafnia_less_silica_eV": 0.223, "slab_gap_eV": 3.424, "highest_filled_state_shares": {"O": 0.94, "Si": 0.0, "Hf": 0.03, "Ba": 0.01, "Cs": 0.02}, "lowest_empty_state_shares": {"O": 0.57, "Si": 0.13, "Hf": 0.01, "Ba": 0.2, "Cs": 0.09}, "threshold_shift_V": -1.619, "largest_force_left_eV_per_angstrom": 0.068, "dopants": {"Ba": {"effective_coordination_number": 4.86, "oxygen_bond_angstrom": 2.668, "share_of_its_oxygens_on_Si": 0.37, "share_of_its_oxygens_on_Hf": 0.67}, "Cs": {"effective_coordination_number": 5.16, "oxygen_bond_angstrom": 3.05, "share_of_its_oxygens_on_Si": 0.4, "share_of_its_oxygens_on_Hf": 0.6}}, "Si_O_Si_bridges": 45, "oxygens_on_one_Si": 6, "O_O_bonds": 0}, "structure_from_the_learned_potentials": {"cell_angstrom": [10.5, 10.5, 30.0], "elements": "O O Si O Si O O O O O Si Si O O O O O O O Si O O Si O O O O O Si O O O O Si O Si O Si O O Si O O O Si O O O Si O Si Si Si Si Si O O O O O O O O O Si Si Si Si O Si O Si O O O Hf O O O O O O O Hf Hf O O O O O Hf Hf O O O O O O Hf Hf O O Hf O Hf O O Hf Hf O Hf Hf O O Hf O Hf O O Hf O O O O O O Hf O Hf O O Hf O O O Hf O Hf Hf O O Hf Hf O Ba O O O Ba O Ba Ba Ba Ba Cs O O O Cs", "tags": "111011001000011111000100110010101011101010011011010000000011000001111111212212121112222111212211112111111221122112221222212122221122111211222112111111111111111", "positions_angstrom": [[4.471, 0.605, 11.129], [10.37, 4.287, 9.701], [1.248, 0.715, 9.3], [2.556, 7.418, 8.771], [9.236, 1.845, 12.288], [8.218, 1.436, 13.484], [2.048, 0.667, 7.944], [3.734, 3.728, 6.01], [1.267, 9.698, 9.887], [0.396, 8.59, 7.726], [4.088, 7.032, 8.42], [5.14, 9.681, 6.891], [4.251, 5.845, 7.333], [6.802, 0.449, 15.432], [4.621, 8.368, 11.876], [8.422, 1.699, 10.9], [0.362, 7.334, 10.093], [1.252, 4.962, 11.881], [7.866, 5.01, 7.621], [4.957, 4.532, 6.694], [5.914, 10.472, 8.093], [8.369, 10.368, 9.166], [1.022, 4.642, 8.584], [4.654, 8.32, 7.63], [8.406, 9.306, 14.042], [6.434, 9.303, 10.419], [7.579, 8.41, 7.922], [7.849, 2.363, 8.36], [1.192, 0.638, 13.53], [9.134, 9.117, 5.849], [10.498, 0.792, 12.341], [1.551, 3.405, 7.672], [7.135, 4.345, 10.007], [1.189, 8.236, 9.074], [6.163, 10.31, 12.917], [10.246, 4.583, 11.31], [6.444, 6.384, 11.725], [7.139, 3.821, 8.44], [3.742, 5.835, 11.753], [9.204, 5.132, 5.478], [2.712, 4.696, 11.151], [6.347, 9.361, 5.816], [3.873, 10.435, 6.218], [2.38, 4.849, 9.568], [5.39, 9.809, 11.585], [7.524, 7.031, 5.735], [6.982, 4.036, 12.71], [10.327, 1.441, 9.074], [2.306, 0.413, 6.36], [2.082, 1.634, 10.312], [7.704, 5.474, 6.072], [7.001, 9.549, 8.916], [0.225, 5.644, 5.866], [2.143, 3.384, 6.13], [7.676, 8.526, 6.296], [5.615, 3.677, 7.911], [6.231, 4.824, 5.666], [2.024, 1.841, 5.627], [4.99, 6.78, 9.7], [1.049, 9.652, 14.079], [0.423, 7.21, 5.41], [0.58, 5.734, 7.459], [1.295, 9.807, 5.694], [1.266, 4.502, 5.301], [0.193, 8.676, 6.134], [4.956, 6.852, 11.301], [7.34, 4.986, 11.509], [8.743, 1.419, 9.338], [8.951, 5.566, 11.579], [7.421, 0.05, 14.005], [6.035, 3.6, 16.509], [3.198, 1.62, 11.448], [9.165, 6.875, 22.864], [8.824, 5.43, 18.871], [7.415, 9.628, 24.638], [5.668, 8.339, 24.258], [3.911, 5.315, 20.984], [2.17, 4.355, 22.674], [5.572, 7.986, 18.965], [3.919, 1.945, 24.697], [0.955, 1.782, 14.64], [5.398, 0.109, 18.722], [0.658, 4.655, 16.183], [9.172, 3.096, 24.262], [0.417, 0.511, 23.164], [5.673, 4.347, 22.678], [0.421, 1.945, 24.691], [4.06, 0.326, 20.988], [2.642, 5.008, 18.799], [7.557, 3.139, 20.339], [9.166, 8.34, 24.257], [0.591, 1.413, 19.256], [3.913, 9.629, 24.632], [7.417, 7.187, 24.685], [2.358, 2.356, 20.207], [3.389, 3.935, 15.513], [5.778, 5.41, 18.978], [7.649, 8.295, 20.348], [7.417, 5.756, 23.158], [5.663, 9.478, 20.489], [7.334, 0.211, 21.045], [4.99, 2.978, 19.236], [7.346, 6.828, 19.04], [0.065, 3.267, 19.815], [2.073, 9.133, 20.433], [3.914, 7.189, 24.684], [3.917, 4.384, 24.63], [2.026, 4.259, 20.54], [1.607, 2.999, 16.151], [0.413, 9.63, 24.629], [3.916, 5.758, 23.158], [9.154, 9.63, 20.564], [7.371, 5.631, 21.062], [7.421, 1.943, 24.699], [3.918, 0.511, 23.17], [0.419, 4.386, 24.626], [4.374, 4.246, 17.308], [5.671, 9.598, 22.68], [2.168, 6.878, 22.86], [5.672, 3.093, 24.265], [2.17, 1.625, 22.876], [3.913, 8.209, 20.805], [5.667, 6.871, 22.868], [7.917, 7.67, 17.356], [2.165, 9.601, 22.674], [9.17, 4.35, 22.675], [2.17, 3.097, 24.26], [5.67, 1.622, 22.883], [3.793, 1.332, 19.153], [9.89, 3.311, 12.265], [9.168, 1.626, 22.878], [7.419, 0.508, 23.171], [0.441, 5.474, 21.022], [9.4, 0.233, 18.878], [2.387, 7.874, 18.814], [2.166, 8.341, 24.254], [0.213, 8.363, 20.281], [5.864, 4.207, 20.586], [0.416, 5.76, 23.152], [7.422, 4.384, 24.633], [9.161, 9.601, 22.678], [9.102, 4.419, 20.55], [3.947, 6.731, 19.233], [0.418, 7.19, 24.68], [0.48, 6.427, 18.086], [3.128, 2.398, 17.495], [2.649, 1.025, 12.845], [4.239, 6.306, 17.127], [5.392, 2.752, 14.227], [0.404, 0.351, 21.062], [5.716, 8.728, 16.62], [7.272, 1.865, 18.14], [9.935, 10.141, 16.201], [9.725, 8.592, 11.822], [2.489, 6.563, 14.619], [0.375, 1.815, 17.302], [2.132, 0.048, 18.944], [3.46, 3.257, 11.598], [8.348, 5.232, 15.318]]}, "structure_after_r2SCAN": {"cell_angstrom": [10.5, 10.5, 30.0], "elements": "O O Si O Si O O O O O Si Si O O O O O O O Si O O Si O O O O O Si O O O O Si O Si O Si O O Si O O O Si O O O Si O Si Si Si Si Si O O O O O O O O O Si Si Si Si O Si O Si O O O Hf O O O O O O O Hf Hf O O O O O Hf Hf O O O O O O Hf Hf O O Hf O Hf O O Hf Hf O Hf Hf O O Hf O Hf O O Hf O O O O O O Hf O Hf O O Hf O O O Hf O Hf Hf O O Hf Hf O Ba O O O Ba O Ba Ba Ba Ba Cs O O O Cs", "tags": "111011001000011111000100110010101011101010011011010000000011000001111111212212121112222111212211112111111221122112221222212122221122111211222112111111111111111", "positions_angstrom": [[4.417, 0.566, 11.054], [10.372, 4.255, 9.688], [1.226, 0.703, 9.291], [2.556, 7.418, 8.771], [9.226, 1.801, 12.253], [8.223, 1.406, 13.454], [2.048, 0.667, 7.944], [3.734, 3.728, 6.01], [1.286, 9.692, 9.879], [0.396, 8.59, 7.726], [4.088, 7.032, 8.42], [5.14, 9.681, 6.891], [4.251, 5.845, 7.333], [6.716, 0.428, 15.352], [4.612, 8.344, 11.874], [8.387, 1.74, 10.872], [0.364, 7.307, 10.059], [1.25, 4.934, 11.857], [7.866, 5.01, 7.621], [4.957, 4.532, 6.694], [5.914, 10.472, 8.093], [8.356, 10.369, 9.164], [1.022, 4.642, 8.584], [4.654, 8.32, 7.63], [8.347, 9.287, 13.956], [6.391, 9.279, 10.385], [7.579, 8.41, 7.922], [7.849, 2.363, 8.36], [1.139, 0.524, 13.386], [9.134, 9.117, 5.849], [10.455, 0.706, 12.198], [1.551, 3.405, 7.672], [7.122, 4.351, 9.988], [1.189, 8.236, 9.074], [6.126, 10.35, 12.844], [10.244, 4.529, 11.304], [6.436, 6.352, 11.729], [7.139, 3.821, 8.44], [3.739, 5.815, 11.726], [9.204, 5.132, 5.478], [2.71, 4.679, 11.134], [6.347, 9.361, 5.816], [3.873, 10.435, 6.218], [2.383, 4.852, 9.55], [5.355, 9.793, 11.546], [7.524, 7.031, 5.735], [6.944, 3.967, 12.663], [10.308, 1.416, 9.038], [2.306, 0.413, 6.36], [2.04, 1.66, 10.279], [7.704, 5.474, 6.072], [7.001, 9.549, 8.916], [0.225, 5.644, 5.866], [2.143, 3.384, 6.13], [7.676, 8.526, 6.296], [5.615, 3.677, 7.911], [6.231, 4.824, 5.666], [2.024, 1.841, 5.627], [4.996, 6.776, 9.693], [1.047, 9.506, 13.847], [0.423, 7.21, 5.41], [0.58, 5.734, 7.459], [1.295, 9.807, 5.694], [1.266, 4.502, 5.301], [0.193, 8.676, 6.134], [4.957, 6.832, 11.297], [7.327, 4.949, 11.504], [8.73, 1.414, 9.336], [8.944, 5.498, 11.58], [7.378, 0.043, 13.948], [5.807, 3.532, 16.328], [3.171, 1.602, 11.394], [8.86, 6.812, 22.596], [8.521, 5.355, 18.589], [7.11, 9.565, 24.37], [5.363, 8.276, 23.99], [3.611, 5.264, 20.72], [1.865, 4.292, 22.407], [5.279, 7.912, 18.72], [3.614, 1.882, 24.429], [0.813, 1.6, 14.524], [5.095, 0.023, 18.456], [0.453, 4.64, 15.883], [8.866, 3.033, 23.995], [0.112, 0.448, 22.896], [5.368, 4.284, 22.41], [0.116, 1.882, 24.424], [3.736, 0.242, 20.712], [2.355, 4.951, 18.535], [7.273, 3.098, 20.108], [8.861, 8.277, 23.989], [0.316, 1.394, 19.051], [3.608, 9.566, 24.364], [7.112, 7.124, 24.417], [2.076, 2.314, 19.936], [3.191, 3.879, 15.277], [5.467, 5.328, 18.708], [7.376, 8.24, 20.053], [7.112, 5.693, 22.89], [5.373, 9.407, 20.23], [7.031, 0.15, 20.752], [4.715, 2.894, 19.012], [7.036, 6.754, 18.773], [-0.222, 3.229, 19.608], [1.787, 9.095, 20.17], [3.609, 7.126, 24.416], [3.612, 4.322, 24.362], [1.728, 4.214, 20.29], [1.395, 2.975, 15.932], [0.108, 9.568, 24.361], [3.61, 5.695, 22.89], [8.866, 9.57, 20.305], [7.063, 5.592, 20.782], [7.116, 1.88, 24.431], [3.613, 0.448, 22.902], [0.114, 4.323, 24.358], [4.147, 4.194, 17.108], [5.366, 9.535, 22.412], [1.863, 6.815, 22.592], [5.366, 3.03, 23.997], [1.865, 1.562, 22.608], [3.603, 8.139, 20.545], [5.362, 6.809, 22.6], [7.6, 7.587, 17.091], [1.86, 9.538, 22.406], [8.864, 4.287, 22.407], [1.865, 3.034, 23.992], [5.365, 1.559, 22.615], [3.512, 1.261, 18.898], [9.93, 3.247, 12.251], [8.863, 1.563, 22.611], [7.114, 0.445, 22.903], [0.146, 5.447, 20.741], [9.14, 0.185, 18.615], [2.105, 7.841, 18.529], [1.861, 8.278, 23.986], [-0.072, 8.316, 19.995], [5.575, 4.145, 20.337], [0.111, 5.697, 22.885], [7.117, 4.321, 24.365], [8.856, 9.538, 22.41], [8.804, 4.388, 20.296], [3.644, 6.682, 18.984], [0.113, 7.127, 24.412], [0.186, 6.38, 17.859], [2.9, 2.343, 17.239], [2.605, 0.994, 12.776], [3.978, 6.25, 16.867], [5.228, 2.684, 14.098], [0.119, 0.289, 20.798], [5.441, 8.687, 16.374], [7.018, 1.745, 17.956], [9.899, 10.11, 16.118], [9.827, 8.44, 11.969], [2.322, 6.522, 14.525], [0.117, 1.868, 17.102], [1.828, 0.007, 18.654], [3.455, 3.235, 11.556], [8.134, 5.094, 15.271]]}, "run_times": ["melt and quench of 2 cells with the learned potential PET-MAD, 64 runs (159 atoms): 1,975 to 6,452 s each on 4 vCPUs (AMD EPYC, Intel Xeon).", "r²SCAN relaxation, 127 runs (159 atoms): 155 to 1,009 s each on 16 vCPUs (AMD EPYC, Intel Xeon).", "HSE06 single point, 4 runs (159 atoms): 439 to 896 s each on 16 vCPUs (AMD EPYC, Intel Xeon).", "r²SCAN relaxation (159 atoms): 468 s on 16 vCPUs (AMD EPYC)."]}